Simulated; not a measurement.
{"material": "amorphous SiO₂/largely crystalline HfO₂ with an oxide layer of 75% B and 25% Sm", "family": "dipole layers between amorphous silica and largely crystalline hafnia", "design": {"dopant": "Sm", "codopant": "B", "share": 75}, "added_cations_1e14_per_cm2": {"B": 5.44, "Sm": 1.81}, "method": "Learned potentials made this structure. NEP89 quenched the two films, and PET-MAD relaxed them, and then, with every mass set to 25 u, melted the middle of the stack at 5000 K, held it at 3200 K for 4.5 ps, cooled it to 1400 K in 9 ps and then to 100 K, and relaxed it. r²SCAN in our DFT code at 500 eV (PAW, Γ point, dipole correction) then relaxed it for up to 12 steps, towards 0.12 eV/Å. Atoms tagged 0 stayed where the potentials put them, and those tagged 2 moved as one body. The undoped stacks' and crystalline oxides' values were calculated beforehand in our DFT code, with the same PAW files. A threshold shift is the vacuum step of a blank, which is the same stack with a layer of HfO₂, less this stack's. The learned potential is poor for open 4f shells, so it melted Y in place of Sm, and only the DFT relaxation tells the two apart. There Sm is trivalent, with its 4f electrons held in the core, so their levels are left out of the gap.", "check_against_measurements": {"summary": "This method missed its check against measured shifts twice. At first, against the stack with no layer, only three of La, Al, Y, Mg and Sc had the right sign, where four were asked. The blank was brought in after that, and Ti, Ta, Sr and three lanthanides were tried, the last with Y standing in for them in the melt. Differences between layers were then 0.32 V off (root mean square), where 0.25 was allowed and predicting no change gives 0.44. Against the blank, ten of the 11 shifts were too negative, and two of the three measured as positive weren't reproduced. The most negative shift was about twice the largest reported for it, and for the four new elements with negative measured shifts, differences were no better than predicting none. So the check supports a large change's direction, and not its size. Most measured doses are unknown, and two values are inferred from abstracts. The other elements, and the gap, thickness and energy, are unchecked.", "properties": {"threshold shift": {"bar": "missed, with differences between layers 0.32 V off, where 0.25 was allowed and predicting no change gives 0.44, and two of three measured positive shifts not reproduced", "least_change_taken_as_resolved": "0.75 V"}}}, "limits": "There is no silicon channel, gate metal or fixed charge, and the layer was put at the interface by hand. The potentials have no explicit long-range electrostatics. PET-MAD's energies favour large dipoles more than r²SCAN's do, so it probably exaggerates differences between layers. The slab's free faces can set its gap. The melt's height is fixed by an assumed volume for each oxide, which the added thickness mostly repeats.", "caution": "Some of these results are doubtful; see the notes after them.", "zero_of_the_shifts": "The blank only adds HfO₂ to HfO₂, which should shift nothing, yet its vacuum step lies 0.26 ± 0.05 V from that of the stack with no layer, for an unknown cause. So the zero of these shifts is unsure by about that much, and those from the blank were mostly more negative than the measured ones. This layer's mean shift is negative from the blank and positive from the stack with no layer, so the calculation doesn't show which way it moves a threshold.", "cells": 127, "threshold_shift_V": {"mean": -0.208, "standard_error": 0.078}, "added_thickness_angstrom": {"mean": 2.359, "standard_error": 0.025}, "slab_gap_r2SCAN_plus_HSE06_opening_eV": {"mean": 4.989, "standard_error": 0.043}, "energy_per_cation_from_crystalline_oxide_eV": {"mean": -0.002, "standard_error": 0.03}, "single_cells_shifts_V": [-0.74, -1.06, -0.77, -0.95, 0.35, -0.55, 1.05, -0.85, 0.44, 1.16, 0.82, -2.19, 0.87, 0.7, -0.61, -0.67, 0.43, 0.86, -0.0, -0.43, 0.09, 0.01, 0.2, 0.99, -0.07, -0.57, -0.32, -0.23, 0.35, 0.24, -1.51, -0.5, 0.92, 1.05, 0.48, -0.53, 0.19, -0.08, 0.47, -2.16, -1.22, -1.97, -0.23, 0.26, 0.36, -1.53, 0.34, -0.05, -0.42, -0.28, 0.39, -1.58, -0.32, 1.86, -0.08, -1.21, 0.2, -2.04, -1.11, -0.39, -0.43, -0.45, -1.26, -0.46, 0.13, 1.72, -0.25, -0.89, -0.12, -0.13, 0.74, 1.72, 1.47, -0.87, -1.89, -1.41, -2.02, -0.55, -0.36, -0.77, 0.17, -1.32, -0.5, -0.66, -0.58, -0.16, -0.67, -0.3, -0.75, -0.61, -0.86, -1.09, 1.19, 0.49, 0.31, -0.72, 0.78, -0.47, -0.04, -0.19, -0.99, 0.71, -0.81, 0.53, -0.03, 0.09, -0.56, 0.81, -2.21, 0.58, 1.35, 0.12, -0.08, -0.97, -0.42, 0.84, -0.39, -0.51, -1.13, 0.47, -0.04, 1.64, -0.51, -1.83, 0.51, 0.83, -0.24], "report": "Means over 127 cells, each ± its standard error. Learned potentials melted, quenched and relaxed them, and r²SCAN relaxed their middles further.\nLeft out: 1 because the gap was under 0.2 eV.\nThreshold shift from the blank: −0.21 ± 0.08 V. Single cells scatter by 0.88 V, with quartiles of −0.73, −0.24 and +0.37 V.\nThat is a dipole of −0.08 ± 0.03 D for each added cation, counted positive where the hafnia's side is positive.\nFrom the stack with no layer, the shift would be +0.05 ± 0.08 V. The check against measurements didn't settle which zero is better. The two zeros give opposite signs here.\nFormal ionic charges on the same atoms, with no electronic screening, would give +0.17 ± 0.27 V from the blank.\nIn 4 of the cells, HSE06 at fixed atoms moves the shift by −0.03 ± 0.01 V. That isn't included.\nNo measured shift was compared for B.\nNo measured shift was compared for Sm.\nB: effective coordination number 3.0, with B–O bonds of 1.37 Å. Of its oxygens, 27% also bind Si and 60% Hf. Its depths have a standard deviation of 1.8 Å.\nSm: effective coordination number 5.2, with Sm–O bonds of 2.32 Å. Of its oxygens, 31% also bind Si and 62% Hf. Its depths have a standard deviation of 1.8 Å.\nAgainst the stack with no layer, Si–O–Si bridges change by −0.4 ± 0.2 a cell, and oxygens on just one Si by +0.8 ± 0.3. Against the blank, whose HfO₂ itself opens about two bridges, they change by +1.7 ± 0.2 and −3.3 ± 0.3.\nThickness added to the stack with no layer: +2.36 ± 0.03 Å. The melt was held 2.26 Å taller, by an assumed 31.1 Å³ for each added cation with its oxygen, so this thickness mostly repeats an input.\nGap of the whole slab: 4.99 ± 0.04 eV, against 5.09 in the blank. It is r²SCAN's mean of 3.92 eV, plus the 1.07 eV that HSE06 adds in 4 of the cells.\nIn r²SCAN the highest filled state lies 95% on O, with 23% in the two unmelted outer layers. In r²SCAN the lowest empty state lies 51% on Hf, 43% on O, with 70% in the two unmelted outer layers. A state's shares are as our DFT code divides it among the atoms, and another division would give other shares.\nEnergy to take in a cation from B₂O₃ (space group 152, relaxed in r²SCAN in VASP) and Sm₂O₃ (space group 206, relaxed in r²SCAN in VASP): −0.00 ± 0.03 eV. It includes what the fast quench leaves in the glass.\nThe learned potential is poor for open 4f shells, so it melted Y in place of Sm, and only the DFT relaxation tells the two apart. There Sm is trivalent, with its 4f electrons held in the core, so their levels are left out of the gap.\nr²SCAN's root mean square force on the melted atoms was 0.36 eV/Å before it relaxed them. The largest force left in a cell has a median of 0.10 eV/Å, and is at most 2.36.", "notes_on_the_results": {"known_limit": "Where our DFT code holds a lanthanide's 4f shell in the core, it uses pslibrary's PAW files with an added f projector. That projector was set by agreement with VASP, so a repeat in VASP isn't wholly independent. "}, "run_times": ["melt and quench of 2 cells with the learned potential PET-MAD, 64 runs (164 atoms): 2,184 to 7,458 s each on 4 vCPUs (AMD EPYC, Intel Xeon).", "r²SCAN relaxation in our DFT code, 128 runs (164 atoms): 127 to 865 s each on 16 vCPUs (AMD EPYC, Intel Xeon).", "HSE06 single point in our DFT code, 4 runs (164 atoms): 640 to 742 s each on 16 vCPUs (AMD EPYC, Intel Xeon)."]}